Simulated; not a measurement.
{"formula": "LaCoS3", "space_group": "Pnma", "property": "band gap", "method": {"name": "HSE06, without phonons or spin–orbit coupling, but for the values that name the coupling", "program": "dft", "known_error": "In our tests on eight compounds of Cr, Fe, Co or Ni without moments, HSE06's gap was always wider than the measured one, by 0.5 to 2.3 eV, about as much as it lay above plain r²SCAN's."}, "notes": ["If this gap lies between the filled and the empty d levels of Co, HSE06 may overstate it, since in pyrite it sets such levels over 1 eV farther apart than GW does (Zhang and Jiang, 2021, Front. Chem. 9, 747972)."], "structure": {"cell": {"a": 7.717, "b": 3.703, "c": 13.017}, "sites": [["La", "4c", 0.0943, 0.25, 0.17], ["Co", "4c", 0.3383, 0.25, 0.9506], ["S", "4c", 0.1972, 0.25, 0.7939], ["S", "4c", 0.3297, 0.25, 0.5011], ["S", "4c", 0.4941, 0.25, 0.0951]], "relaxed_in": "r²SCAN", "starting_structure": "a calculated one from the Alexandria database"}, "values": {"band_gap_eV": 0.79, "gap_type": "direct", "valence_top_at": "Γ", "conduction_bottom_at": "Γ", "least_direct_gap_eV": 0.79, "band_gap_with_spin_orbit_eV": 0.78}, "ground_state": {"method": "r²SCAN", "program": "dft", "energy_above_hull_meV_per_atom": 71, "band_gap_eV": 0.36, "magnetic_order": "none"}, "notes_on_the_results": {"notes": ["The gap with spin–orbit coupling is HSE06's, less the 0.01 eV that the coupling takes from the gap in r²SCAN on this structure."]}, "run_times": {"this_property": ["HSE06 single point with band energies (20 atoms, 42 k-points, bands at 6 k-points): 69 s on 16 vCPUs (AMD EPYC).", "HSE06 single point (20 atoms, 42 k-points): 4.6 min on 16 vCPUs (AMD EPYC).", "r²SCAN+SOC single point with band energies (20 atoms, 42 k-points, with a search for the band edges over many further k-points): 47 s on 16 vCPUs (AMD EPYC).", "Together these used 1.7 vCPU-hours.", "Of these, the runs added for a study of the band edges with spin–orbit coupling (methods run: r²SCAN+SOC) used 13 vCPU-minutes.", "A calculation may also rest on runs that weren't added for it."]}}